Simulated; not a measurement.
{"property": "adsorption energy", "adsorbate": "TiCl4", "adsorbate_name": "titanium tetrachloride", "adsorbate_formula": "Cl4Ti", "surface": "bare amorphous Al₂O₃", "series": ["Adsorption of the compounds MCl4 on bare amorphous Al₂O₃, changing the central atom M", "Adsorption of TiCl4 on bare Al₂O₃, changing its form and face", "Adsorption of TiCl4 on amorphous Al₂O₃, changing how the surface is ended"], "definition": "The energy of the slab with one adsorbate, less those of the relaxed clean slab and the free adsorbate, so that a negative one means binding. It has no zero-point, thermal or spin–orbit term.", "method": "Plane-wave PAW DFT, with a dipole correction and Gaussian smearing of 0.01 eV, extrapolated to none. r²SCAN+rVV10 relaxed the slabs at a cutoff of 570 eV with the Γ point. rev-vdW-DF2, RPBE-D3, HSE06-D3 and ωB97M-V are self-consistent single points on those structures, at 510 eV (570 for ωB97M-V). D3 is the dftd3 library's, with zero damping for RPBE and Becke–Johnson damping for HSE06. The free adsorbate is in a box, at Γ. The DFT code's cutoffs are the middle of a smooth edge, and its single points have its search for lower electronic states. The slab's runs have no spin, and that with the adsorbate was tested for a magnetic state.", "slab": "The slab was cut from a glass that the learned potential PET-MAD-S 1.6 quenched from the melt, and that r²SCAN+rVV10 relaxed to zero stress. Its lower part is held, and carries three split water molecules. That potential placed the water, and annealed the slab, and r²SCAN+rVV10 then chose among several forms. Its cell has 36 Al, 57 O and 6 H, and one adsorbate on one side, which is 0.90 per nm².", "search": "The learned potential PET-MAD with D3 and another learned potential proposed poses from 208 starts and 48 further moves. DFT took a few steps in 12 trials, and went on to relax 3. The search was for the whole molecule, and didn't look for its reactions, whose products may lie much lower. Starts were put in contact, so a barrier may lie between the gas and a structure here.", "known_errors": "Against 25 measured energies of small molecules on bare MgO, TiO₂ and ZnO, r²SCAN+rVV10 passed our check. It missed them by 0.12 eV on average (20% of their mean), always binding too strongly, and changes between like cases by 0.08 eV (23%). The other methods' errors in the energies were 9% in rev-vdW-DF2, 17% in RPBE-D3, 24% in HSE06-D3 and 19% in ωB97M-V. None of those adsorbates had Cl or Ti, so this case counts as unchecked. In 76 adsorptions of molecules on silicon and, less often, its oxide and nitride, mostly weak ones, the mean differences from our values corrected to CCSD(T) were 8% (0.05 eV) for r²SCAN+rVV10, 10% for rev-vdW-DF2, 12% for ωB97M-V, 15% for RPBE-D3 and 17% for HSE06-D3. In 70 random cases, two searches that were at least as thorough as this one differed by over 0.05 eV in five (by up to 1.2 eV, or about 50%), and in a sixth only one of them found a minimum with the molecule whole. So a lower structure is missed in a few per cent or more. In 25 cases, 1.3 to 2 times the area moved the energy by 0.02 eV on average (1%), and 0.19 at most. In 27 cases on nine crystalline faces, a slab half as thick again moved it by 0.01 eV on average (1%) and 0.08 at most, but on rutile TiO₂(110) the thickness moved it by up to 0.3 eV (12%). ", "notes": ["This is one patch of 1.1 nm² of one glass, whose sites differ from each other and from other patches'."], "adsorption_energy_eV": {"r²SCAN+rVV10": -2.5, "rev-vdW-DF2": -2.19, "RPBE-D3": -1.96, "HSE06-D3": -2.68, "ωB97M-V": -2.47}, "agreement": "The 5 functionals agree on the sign. They span 0.72 eV, or 29% of r²SCAN+rVV10's value.", "lower_product_from_another_start": {"about": "So in r²SCAN+rVV10 the whole adsorbate is at best metastable. The barrier to this wasn't calculated and may be high, and other products may lie lower.", "binding": "It is split into Cl3Ti (bonded to the surface's Al and O) and Cl (bonded to the surface's Al). Within the adsorbate 1 Ti–Cl bond opened. Within the slab 1 Al–O bond opened and 1 Al–O bond formed.", "energy_from_the_same_zero_eV": {"r²SCAN+rVV10": -3.07, "rev-vdW-DF2": -2.7, "RPBE-D3": -2.56, "HSE06-D3": -3.29, "ωB97M-V": -3.13}}, "log10_of_the_desorption_rate_per_s": {"about": "Only an estimate, which takes the binding energy for the barrier. Its prefactor of 1e16 per second is assumed, and could be off by two or three powers of ten. Each 0.1 eV of error in the energy is about another, and r²SCAN+rVV10 mostly binds too strongly, so the true rate is probably higher, and may lie outside the range. A reaction may come first.", "150 °C": {"r²SCAN+rVV10": -14, "range_over_the_functionals": [-16, -7]}, "300 °C": {"r²SCAN+rVV10": -6, "range_over_the_functionals": [-8, -1]}}, "in_r²SCAN+rVV10": {"geometry": {"about": "A bond here is a distance within 0.4 Å of the sum of two covalent radii, or 0.3 Å with H.", "binding": "Its Ti is bonded to 2 O of the surface; 2 of its Cl are each bonded to 1 Al of the surface. Within the slab 1 Al–O bond formed.", "bonds_to_the_surface": {"adsorbate Ti (which had bonds to 4 Cl) to surface O (which had bonds to 2 Al)": {"ang": [1.98], "bond_index_ICOBI": [0.67]}, "adsorbate Ti (which had bonds to 4 Cl) to surface O (which had bonds to 3 Al)": {"ang": [2.04], "bond_index_ICOBI": [0.47]}, "adsorbate Cl (which had bonds to 1 Ti) to surface Al (which had bonds to 3 O)": {"ang": [2.22], "bond_index_ICOBI": [0.6]}, "adsorbate Cl (which had bonds to 1 Ti) to surface Al (which had bonds to 4 O)": {"ang": [2.31], "bond_index_ICOBI": [0.58]}}, "height_of_its_lowest_Cl_over_the_outermost_O_ang": 1.11, "its_most_changed_bonds_free_and_adsorbed_ang": {"Ti–Cl": [[2.172, 2.517], [2.172, 2.5], [2.172, 2.243], [2.172, 2.227]]}, "largest_move_in_the_slab_but_for_H_ang": {"O": 0.61}, "shortest_distance_to_its_periodic_images_ang": 5.74}, "parts_of_the_energy_eV": {"straining_the_slab": 1.97, "straining_the_adsorbate": 2.7, "between_its_periodic_images_without_the_slab": 0.0, "joining_the_two_in_those_shapes": -7.17}, "rVV10's_term_within_the_whole_eV": -0.42, "bader_charges_e": {"net_on_the_adsorbate's_atoms": -0.35, "at_its_closest_bonds_before_and_after": {"surface O (which had bonds to 2 Al)": [-1.68, -1.5], "adsorbate Ti (which had bonds to 4 Cl)": [2.03, 2.15], "surface O (which had bonds to 3 Al)": [-1.71, -1.59], "surface Al (which had bonds to 3 O)": [2.54, 2.56]}}, "dipole_of_the_free_adsorbate_debye": 0.0, "shift_of_the_vacuum_level_on_adsorption_eV": 0.35, "vibrations": {"about": "Harmonic and unscaled. The slab is fixed but for atoms bonded to the adsorbate (unless 6.5 or more times as heavy as their partner), so some modes are partly the slab's. The zero-point change is with all of it fixed. The adsorbed list has only modes with over 12% of their kinetic energy on the adsorbate, so it may lack the Ti–O and Al–Cl stretching against the surface, in which mostly the slab's lighter atom moves. Modes against the surface are rough, and those under 100 cm⁻¹ aren't listed.", "free_per_cm": [505, 502, 502, 384, 133, 133, 133, 113, 113], "adsorbed_per_cm": [577, 469, 442, 403, 388, 384, 352, 325, 240, 232, 213, 202, 182, 179, 157, 124], "change_of_zero_point_energy_on_adsorption_eV": 0.04}, "other_relaxed_structures": [{"binding": "Its Ti is bonded to 1 O of the surface; 1 of its Cl is bonded to 1 Al of the surface.", "closest_bonds": ["adsorbate Ti (which had bonds to 4 Cl) to surface O (which had bonds to 2 Al), 1.89 Å", "adsorbate Cl (which had bonds to 1 Ti) to surface Al (which had bonds to 3 O), 2.19 Å"], "energy_from_the_same_zero_eV": -2.3}], "structure": {"about": "In Å, from the slab's nearest atom, with z along the outward normal.", "cell_ang": [[10.363, 0.0, 0.0], [-0.074, 10.699, 0.0], [0.0, 0.0, 31.0]], "adsorbate": ["Ti -0.07 -1.61 1.15", "Cl 0.10 -1.76 3.37", "Cl 2.36 -0.97 1.35", "Cl -2.27 -1.21 1.31", "Cl 0.00 -4.11 1.11"], "nearest_atoms_of_the_slab": ["O 0.00 0.00 0.00", "O -0.23 -2.23 -0.78", "Al 1.72 0.27 -0.38", "Al -0.03 -3.94 -1.19", "Al -1.24 -0.79 -1.26", "O -2.79 -1.84 -1.52", "O 2.19 -0.90 -1.63", "O 0.28 -5.64 -1.53", "O -2.41 0.60 -1.48", "O 2.65 1.62 -0.77", "O 1.48 -3.55 -2.08", "Al 3.88 -1.13 -1.96", "Al -3.77 -0.43 -1.98", "Al 1.05 -1.88 -2.54", "O 4.46 -2.63 -1.47"]}}, "orbital_levels_from_the_vacuum_eV": {"about": "A thin slab's edges differ from a thick crystal's, and may be those of either face. An empty level within 1.2 eV of the vacuum is left out.", "r²SCAN+rVV10": {"clean_slab_over_the_whole_zone": {"highest_filled": -7.2, "lowest_empty": -2.87}, "free_adsorbate": {"highest_filled": -8.6, "lowest_empty": -4.53}, "with_the_adsorbate_on_the_mesh": {"highest_filled": -7.66, "lowest_empty": -5.27, "shares_of_those_on_the_adsorbate": [0.03, 0.95]}}, "HSE06": {"clean_slab_over_the_whole_zone": {"highest_filled": -8.03, "lowest_empty": -2.64}, "free_adsorbate": {"highest_filled": -9.23, "lowest_empty": -4.11}, "with_the_adsorbate_on_the_mesh": {"highest_filled": -8.5, "lowest_empty": -4.8, "shares_of_those_on_the_adsorbate": [0.11, 0.95]}}}, "runs_below": "They are those on the slab with its adsorbate, and any that ran out of memory. The references' had like inputs, and are left out with their warnings. The first steps were stopped after six on purpose, which the DFT code can call a failure.", "run_times": ["relaxations with a learned potential, and not DFT (104 atoms): 37 s on one shared H100.", "search for poses with the learned potential PET-MAD-S 1.6.0 and D3 (104 atoms): 1,240 s on 16 vCPUs (AMD EPYC).", "r²SCAN+rVV10 first steps from several poses in the DFT code, 4 runs (104 atoms): 119 to 358 s each on 8 vCPUs (AMD EPYC).", "r²SCAN+rVV10 relaxation, 3 runs (104 atoms): 52 to 91 s each on 8 vCPUs (AMD EPYC, Intel Xeon).", "r²SCAN+rVV10 forces at displaced structures, for vibrations, in the DFT code (104 atoms): 1,348 s on 8 vCPUs (AMD EPYC).", "r²SCAN+rVV10 single point, 3 runs (104 atoms): 153 to 197 s each on 8 vCPUs (AMD EPYC, Intel Xeon).", "rev-vdW-DF2 and RPBE single points, 2 runs (104 atoms): 45 to 57 s each on 8 vCPUs (AMD EPYC).", "HSE06 single point, 2 runs (104 atoms): 17 to 18 s each on one H200.", "ωB97M-V single point, 2 runs (104 atoms): 17 to 21 s each on one H200."]}